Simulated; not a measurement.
{"formula": "Hf7ZrO16", "space_group": "P1", "property": "barrier to an ion's migration", "of": {"ion": "O", "charge": -2, "mechanism": "vacancy", "path": "the easiest"}, "method": {"name": "r²SCAN in a supercell, on paths from nudged elastic bands in the learned potential PET-MAD", "program": "The DFT code, with UPET 0.3.1 and ASE 3.30 for the paths", "known_error": "For doubly charged ions in crystals without moments we have compared only four barriers with measurements, which plain r²SCAN missed by 0.1 to 0.3 eV, three of them too low."}, "notes": ["The barrier is the least energy, above the lowest form of one isolated vacancy, at which the hops that were found join into an endless path. The energy to make the vacancy, its binding to other defects, and zero-point motion are left out.", "The supercell has 96 atoms and repeats every 10.1 Å, with the crystal's lattice held. The vacancy is made by removing O²⁻, against a uniform background charge, so no polaron goes with it.", "The potential's own figures and the neighbours at the saddle come from structures that the learned potential PET-MAD relaxed and DFT didn't. The potential was trained on r²SCAN, and has no notion of charge.", "An element's sites are numbered in the order in which the structure lists them.", "The search follows a limited number of forms and hops, and can miss a lower path.", "Fixed settings of the search for hops, unless a run says otherwise: BFGS relaxes the defect's forms to 0.015 eV/Å or for 150 steps, whichever comes first. Each hop is first relaxed halfway along, in up to 5 of the roomiest ways past the atoms in between. Only hops that may bear on a barrier, and a few more, get a band, by one of those ways. Another way gets one only if its middle lies below that band's top, so a lower way can be missed. A band starts with 5 to 9 images between its ends, and has springs of 1 eV/Å² and the improved tangent. FIRE moves it to 0.3 eV/Å or for 25 steps, and then, with its top image climbing and looser limits for the others, to 0.04 eV/Å or for 80 steps. A band that passes a resting place is split there. A top image that hasn't settled is then moved on its own, by BFGS. A hop is given up if its ends relax to other places, if over 0.12 eV/Å is left on its top image, or if an atom jumps over 2.2 Å between images. In a larger cell BFGS relaxes each form and saddle to 0.01 eV/Å or for 110 steps, with a saddle kept from moving along its band. Any band still running 120 minutes into the search is stopped, and so is any relaxation at 180 minutes.", "Fixed settings of DFT's correction of a hop: it takes up to 10 quasi-Newton steps, which start from the potential's force constants and move no atom over 0.2 Å. They end once the next is predicted to change the energy by under 0.02 eV, or 0.06 after the last that is allowed, and that change is added. A saddle whose first forces reach 0.15 eV/Å (rms) is also tested by a step off it, if any step is left.", "The values leave out spin–orbit coupling.", "The remaining notes are on the crystal's structure and ground state.", "The gap in r²SCAN is typically 20 to 30% too narrow, by our tests."], "caution": "Some of these results are doubtful; see the notes after them.", "values": {"barrier_eV": 0.66, "path_crosses_the_crystal": "along [011]", "hops_calculated_in_DFT": [{"between": "O14 and O1", "length_Å": 2.81, "saddle_above_the_lowest_form_eV": 0.57}, {"between": "O14 and O9", "length_Å": 2.81, "saddle_above_the_lowest_form_eV": 0.59}, {"between": "O13 and O4", "length_Å": 2.81, "saddle_above_the_lowest_form_eV": 0.62}, {"between": "O13 and O9", "length_Å": 2.72, "saddle_above_the_lowest_form_eV": 0.63}, {"between": "O12 and O5", "length_Å": 2.81, "saddle_above_the_lowest_form_eV": 0.63}, {"between": "O14 and O4", "length_Å": 2.71, "saddle_above_the_lowest_form_eV": 0.64}, {"between": "O13 and O12", "length_Å": 2.81, "saddle_above_the_lowest_form_eV": 0.64}, {"between": "O1 and O6", "length_Å": 2.82, "saddle_above_the_lowest_form_eV": 0.66}, {"between": "O14 and O12", "length_Å": 2.72, "saddle_above_the_lowest_form_eV": 0.66}, {"between": "O9 and O6", "length_Å": 2.81, "saddle_above_the_lowest_form_eV": 0.66}, {"between": "O4 and O5", "length_Å": 2.83, "saddle_above_the_lowest_form_eV": 0.68}, {"between": "O1 and O13", "length_Å": 2.72, "saddle_above_the_lowest_form_eV": 0.68}, {"between": "O4 and O6", "length_Å": 2.71, "saddle_above_the_lowest_form_eV": 0.71}, {"between": "O1 and O5", "length_Å": 2.72, "saddle_above_the_lowest_form_eV": 0.72}, {"between": "O9 and O5", "length_Å": 2.73, "saddle_above_the_lowest_form_eV": 0.73}, {"between": "O12 and O6", "length_Å": 2.72, "saddle_above_the_lowest_form_eV": 0.74}], "energy_above_the_lowest_form_eV": {"O14": 0.0, "O13": 0.05, "O1": 0.05, "O9": 0.06, "O12": 0.07, "O6": 0.08, "O4": 0.08, "O5": 0.12, "O7": 0.12, "O3": 0.14, "O16": 0.17, "O11": 0.19, "O2": 0.19, "O10": 0.23, "O8": 0.24, "O15": 0.28}, "neighbours_of_the_moving_ion": {"at_the_limiting_saddle": "2 Hf at 1.96 to 2.11 Å and 3 O at 2.44 to 2.74 Å", "nearest_other_atom_there": "Hf at 2.76 Å", "nearest_Hf_there_had_they_not_moved": "1.78 to 2.17 Å", "nearest_Hf_when_it_is_on_its_lattice_site": "3 at 2.03 to 2.14 Å"}, "by_the_learned_potential_alone": {"barrier_without_size_correction_eV": 0.72, "energies_along_the_limiting_hop_without_size_correction_eV": [0.0, 0.27, 0.58, 0.72, 0.5, 0.21, 0.06], "limiting_hop_bows_by_Å": 0.2}}, "structure": {"cell": {"a": 7.137, "b": 7.146, "c": 7.276, "alpha": 119.25, "beta": 119.16, "gamma": 90.33}, "sites": [["Hf", "1a", 0, 0, 0], ["Hf", "1a", 0.0167, 0.0165, 0.4999], ["Hf", "1a", 0.0326, 0.5323, 0.5653], ["Hf", "1a", 0.0493, 0.5493, 0.065], ["Hf", "1a", 0.4997, 0.4991, 0.0001], ["Hf", "1a", 0.5324, 0.0313, 0.5646], ["Hf", "1a", 0.5497, 0.0486, 0.0646], ["Zr", "1a", 0.5174, 0.5161, 0.5013], ["O", "1a", 0.0004, 0.8604, 0.6645], ["O", "1a", 0.1216, 0.3709, 0.7642], ["O", "1a", 0.1782, 0.928, 0.3012], ["O", "1a", 0.1861, 0.5481, 0.398], ["O", "1a", 0.3207, 0.1787, 0.1639], ["O", "1a", 0.3693, 0.7268, 0.8975], ["O", "1a", 0.389, 0.1384, 0.8005], ["O", "1a", 0.4096, 0.6602, 0.2634], ["O", "1a", 0.5011, 0.359, 0.6654], ["O", "1a", 0.6224, 0.8726, 0.7653], ["O", "1a", 0.6784, 0.4272, 0.2992], ["O", "1a", 0.6877, 0.0481, 0.3991], ["O", "1a", 0.8202, 0.6811, 0.1643], ["O", "1a", 0.8688, 0.2279, 0.8988], ["O", "1a", 0.8918, 0.6402, 0.802], ["O", "1a", 0.9104, 0.1598, 0.2646]], "relaxed_in": "r²SCAN", "starting_structure": "an ordered model of a disordered alloy, made by putting other elements into a structure from the Materials Project or the Crystallography Open Database and relaxing it with the learned potential PET-OMat"}, "ground_state": {"method": "r²SCAN", "program": "dft", "energy_above_hull_meV_per_atom": 20, "magnetic_order": "none"}, "notes_on_the_results": {"notes": ["As the potential relaxes it in this supercell, without DFT, the vacancy is lowest at O14. It is 0.04 eV higher at O1, 0.04 eV higher at O13, 0.06 eV higher at O12 and 0.07 eV higher at O9.", "For the limiting saddle, 10 of the other forms and 13 of the other saddles, DFT's energy is that of a structure which the potential relaxed and DFT didn't, since DFT's forces on it were already small.", "The barrier isn't corrected for the strain between the defect and its periodic copies, which is often worth 0.1 eV. The potential's correction, from a cell of 288 atoms (12.7 Å), wasn't applied, since its energies shift there against each other by up to 0.16 eV, which for an anion's vacancy may come from a change of its charge in the potential, and not from strain.", "On the potential's vacancy and saddle, r²SCAN found forces of 0.07 eV/Å (rms). Relaxing the vacancy in r²SCAN moved atoms by up to 0.06 Å. That took 1 step for the vacancy.", "Of 120 candidate hops, the potential has a finished band for 56. With no correction for the cell's size, it has the limiting hop's top at 0.72 eV. The lowest hops that this calculation left to the potential are one from O13 to O3, of 2.53 Å, with its top at 0.72 eV; one from O9 to O7, of 2.52 Å along [1 2 −1], at 0.73 eV; one from O12 to O16, of 2.53 Å along [2 1 −1], at 0.76 eV. Those with no finished band include one from O9 to O3, of 2.79 Å, whose roughly relaxed middle lies at 1.82 eV.", "By the potential alone, on structures that it relaxed and with its size corrections, joining hops into one network in the (1 1 −1) plane takes 0.04 eV more than its own easiest path.", "Joining hops into one network in all three directions takes 0.81 eV, by a calculation that rests partly on structures which only the potential relaxed.", "In the supercell the potential has 0.73 eV for the saddle that limits its own easiest path, and on the same structures, with no atom moved, a second potential, PET-OMat, has 0.71 eV."]}, "run_times": {"this_property": ["The learned potential PET-MAD, relaxations and nudged elastic bands for a vacancy's hops, then single points of the smaller cell in PET-OMat (95 atoms, at least 56 paths, minima and saddles relaxed again with 287 atoms): 32 min on 16 vCPUs (AMD EPYC).", "The learned potential PET-MAD, finite-difference Hessian to precondition DFT's steps, 32 runs (95 atoms): 70 s to 2.0 min each on 4 vCPUs, summing to 50 min.", "r²SCAN single point, 40 runs (95 atoms, 1 k-point, charged cell): 37 to 60 s each on 4 vCPUs (AMD EPYC), summing to 33 min.", "Together these used 14 vCPU-hours."]}}